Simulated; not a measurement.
{"formula": "Ba5SrO6", "space_group": "C2/m", "property": "point defect", "of": {"defect": "Sr vacancy"}, "method": {"name": "HSE06 supercell at one k-point, with the atoms held where r²SCAN left them after a search in PBEsol, and corrected for its size", "program": "VASP 6.6.1, with our DFT code for the band gap and the permittivities, and pydefect 0.10.1 for the correction", "known_error": "This sort of defect wasn't checked systematically, but donors' levels deeper than 0.1 eV were 0.3 eV from measured ones on average, and anion vacancies' 0.5 eV; it binds localised holes less deeply than our study in r²SCAN, by up to 2 eV in the widest gaps."}, "notes": ["Charges from +2 to −2 were calculated, in a supercell of 48 atoms whose images lie 10.3 Å apart. There, at one mean-value k-point, away from Γ, VASP relaxed 13 defect structures with PBEsol, and then, with r²SCAN, the best at each charge that the defect held. A relaxation stops, often at its first step in the second functional, once it is predicted to gain under 4 meV more in the first or 8 meV in the second, and that gain is counted. One that runs out of steps may have up to 50 meV left. The size correction (after Kumagai and Oba) uses a static permittivity of 47 to 50 by axis.", "Only the nearest neighbours are listed, so longer bonds may be left out.", "The remaining notes are on the crystal's structure and ground state.", "The gap in r²SCAN is typically 20 to 30% too narrow, by our tests."], "caution": "Some of these results are doubtful; see the notes after them.", "structure": {"cell": {"a": 6.717, "b": 11.636, "c": 6.706, "beta": 109.49}, "sites": [["Ba", "2a", 0, 0, 0], ["Ba", "4g", 0, 0.3355, 0], ["Ba", "4h", 0, 0.1672, 0.5], ["Sr", "2d", 0, 0.5, 0.5], ["O", "4i", 0.2611, 0, 0.7452], ["O", "8j", 0.2415, 0.3398, 0.7439]], "relaxed_in": "r²SCAN", "starting_structure": "a calculated one from the Alexandria database"}, "values": {"host_band_gap_eV": 3.48, "stable_charges": null, "transition_levels": [{"charges": "0/-1", "above_valence_band_eV": null, "below_conduction_band_eV": null}, {"charges": "-1/-2", "above_valence_band_eV": null, "below_conduction_band_eV": null}]}, "ground_state": {"method": "r²SCAN", "program": "our DFT code", "energy_above_hull_meV_per_atom": 13, "magnetic_order": "none"}, "notes_on_the_results": {"notes": ["VASP then ran HSE06 on three of the defect's structures and on the perfect cell, with the atoms held. Those are the states that were stable in r²SCAN or might become so, and the hybrid hasn't tested any other charge. The valence-band top is the perfect cell's highest level, moved by r²SCAN's step from its k-point to the true top, and the gap of 3.5 eV is HSE06's by our DFT code.", "As the Fermi level rises through the gap, the defect's charge seems to go from 0 to −1, then −2. (0/−1) isn't settled: at a charge of −1, the study in r²SCAN, with self-interaction taken out, traps its hole, and the hybrid binds it less than that study does, and by under 0.6 eV if at all, on a structure from that study. The charge of 0 may not be stable at all, since the state at a charge of −1 may lie lower. (−1/−2) isn't settled: at a charge of −1, the study in r²SCAN, with self-interaction taken out, traps its hole, and the hybrid binds it less than that study does, and by under 0.6 eV if at all, on a structure from that study. Whatever that state's energy, the charges 0 and −2 cross 0.14 eV above the valence-band top and 3.34 eV below the conduction-band bottom. No positive state was found to be stable in the gap.", "Counting from the valence-band top, the study from r²SCAN's energies, in the same gap, has (0/−1) not settled; (−1/−2) at 0.47 eV. That study's energy at a charge of −1 isn't plain r²SCAN's, whose self-interaction tends to spread a carrier. The trapped hole's energy is taken from its orbital, as calculated in the same structure without that carrier.", "At a charge of −2, its 6 nearest O (at first 2.65 Å away) move about 0.35 Å outwards. At a charge of 0, one O atom nearby moves 1.1 Å towards the site, and then has 1 O at 1.52 Å, while one other O atom moves 1.1 Å towards the site.", "With self-interaction taken out, the study in r²SCAN traps a hole 0.47 eV from the valence-band top, at a charge of −1. Methods can differ by half an eV or more on such a carrier, even on one structure.", "At a charge of 0 or above, the vacancy's holes can bond the anions around it in many ways. So further starting structures brought those anions together, or moved one towards the empty site. The most promising new structures, if any, were also relaxed in r²SCAN, and count where it finds them clearly lower. A still lower one isn't ruled out. At a charge of +1, r²SCAN's own state would be stable. It is left out, since this method can't put a further hole's energy on the same footing as the trapped first one's, so the defect may well turn positive.", "These further numbers aren't settled. A state at a charge of −1 isn't counted, since a carrier is bound less than in r²SCAN with its self-interaction taken out. If it is counted, then by HSE06's own states, at 0, −1 and −2, (0/−1) lies 0.01 eV above the valence-band top, and (−1/−2) lies 0.26 eV above the valence-band top. The energy of so spread a hole depends on the cell. At its one k-point, the perfect crystal's highest filled level lies 0.05 eV below the valence-band top, and the hole gains up to 0.13 eV by exchange with itself.", "HSE06 often makes so wide a gap too narrow, by a few tenths of an eV or, in the widest, by over 2 eV, so levels may lie further from one edge or both than is given, and one just inside the true gap may be missed."]}, "run_times": {"this_property": ["Our DFT code, r²SCAN single point (12 atoms, 36 k-points): 8 s on 4 vCPUs (Intel Xeon 6975P-C).", "Our DFT code, HSE06 single point with band energies (12 atoms, 36 k-points, bands at 1 k-point): 40 s on 16 vCPUs (AMD EPYC).", "Our DFT code, r²SCAN single point with band energies (12 atoms, 100 k-points, bands at 4 k-points): 15 s on 4 vCPUs (Intel Xeon Platinum 8124M).", "Our DFT code, r²SCAN DFPT Γ-point phonons, permittivity and Born charges with their ground state (12 atoms, 4×4×4 k-mesh, further k-points of its own for the field's response): 95 s on 4 vCPUs (Intel Xeon 6975P-C).", "pydefect, finite-size charge corrections, 16 runs: 2 to 3 s each on 4 vCPUs, summing to 35 s.", "Its runs, timed or not, include those on the perfect crystal, and the semilocal search for the defect's structures."]}}